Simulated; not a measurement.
{"formula": "Ag2CdSiSe4", "space_group": "I-42m", "property": "vacancy", "of": {"defect": "Ag vacancy", "charge": 0}, "method": {"name": "r²SCAN+rVV10 supercell, relaxed in a fixed cell", "program": "dft", "known_error": "In 25 pure metals the vacancy's energy was 0.3 eV from the measured one on average and up to 1.1 eV off, and five vacancies other than O's in compounds with a gap were 0.2 to 1.1 eV too low; no alloy or metallic compound was checked, and of magnetic compounds only two oxides, whose O vacancies were 0.3 and 0.9 eV too high."}, "notes": ["It is in a supercell of 64 atoms that repeats every 11.6 Å.", "In the compound the chemical potential of Ag is at most its element's, and wherever it is lower, the vacancy costs less by as much.", "This functional tends to spread holes that may really be localised, with a distortion and a deep level, and no starting structure was made to localise a single one.", "Only the neutral defect was calculated, though in a crystal with a gap a charged one may cost less.", "The remaining notes are on the crystal's structure and ground state.", "Another structure of this formula, one from our own calculations in space group I-4, lies 12 meV per atom below the crystal.", "r²SCAN+rVV10 puts Cu's and Ag's filled d levels too high, so such a compound's gap is typically 0.6 to 1.1 eV too narrow, and can close."], "caution": "Some of these results are doubtful; see the notes after them.", "values": {"formation_energy_with_its_atom_put_in_its_element_eV": 0.33, "the_same_with_no_atom_moved_eV": 0.83, "element_as": "fcc Ag (space group Fm-3m)", "change_of_net_moment_muB": null}, "structure": {"cell": {"a": 5.805, "c": 12.01}, "sites": [["Ag", "4d", 0, 0.5, 0.25], ["Cd", "2a", 0, 0, 0], ["Si", "2b", 0, 0, 0.5], ["Se", "8i", 0.2217, 0.2217, 0.3846]], "relaxed_in": "r²SCAN+rVV10", "starting_structure": "a calculated one, made by putting other elements into a structure from the Materials Project or the Crystallography Open Database and relaxing it with the learned potential PET-OMat"}, "ground_state": {"method": "r²SCAN+rVV10", "program": "dft", "energy_above_hull_meV_per_atom": 30, "magnetic_order": "none"}, "notes_on_the_results": {"notes": ["Relaxing moves the nearest atoms: 4 Se by 0.26 Å inwards.", "It has no moment in this cell, where both spins share an odd number of electrons equally, though a lone vacancy would have at least one unpaired. The crystal's gap in r²SCAN+rVV10 is 0.78 eV, and the vacancy leaves 1.0 holes in the valence band or near it. Electrons or holes crowd the band of so small a cell, and an estimate of that, 0.12 eV, has been taken off the energy. Even so, the vacancy's energy can lie 0.5 eV from a lone one's.", "A learned potential (PET-OMat) gave DFT its first guess, and found no other low minimum by pushing the atoms around this vacancy. From the undistorted crystal, DFT reached the same energy."]}, "run_times": {"this_property": ["The learned potential PET-OMat, relaxations of a supercell with a vacancy (63 atoms, 1 defect position): 43 s on 16 vCPUs (AMD EPYC).", "r²SCAN+rVV10 relaxation in a fixed cell, 3 runs (9 k-points): from 47 s (64 atoms, 5 steps) to 89 s (63 atoms, 4 steps) on 16 vCPUs (Intel Xeon), summing to 3.2 min.", "r²SCAN+rVV10 single point, 6 runs (63 atoms): from 38 s to 91 s (both of those: 9 k-points, spin-polarised) on 16 vCPUs, summing to 6.4 min.", "r²SCAN+rVV10 single point (8 atoms, 72 k-points): 7 s on 4 vCPUs (AMD EPYC 9R45).", "Together these used 2.8 vCPU-hours.", "Its runs, timed or not, include those on the perfect crystal, but not any shared ones behind its element's energy."]}}